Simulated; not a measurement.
{"formula": "BaPt4As6", "space_group": "C2/c", "property": "orbital make-up of the electronic states", "method": {"name": "r²SCAN, with Löwdin's projections of the states", "program": "our DFT code", "known_error": "In our tests on 61 crystals, our DFT code and VASP agreed within 0.05 eV on a centre and 1 point on a share nine times in ten, but another choice of orbitals often changes a share by 10 to 60% of itself, and typically moves a centre by 0.1 eV, or by 0.3 for an early metal's d and 0.7 for a metal's p."}, "notes": ["Our DFT code projects the states on free atoms' orbitals, made orthogonal by Löwdin's method, and our own script averages over energy, so counts and shares are approximate.", "A shell's centre is the mean energy of the middle 80% of its filled states, over all its element's atoms, and its marks are the means around their 10% and 90% points. Its count includes its share of the bonds, so a formally empty shell has one too.", "Energies are from the valence-band top, and states are counted down to −12 eV, or −17 for Ba 5p, As 4s and As 4p. A shell may have gaps between its marks, so its centre is a mean and needn't be a level. Weight in a distant band can pull a mark far out, and the centre too.", "The shares of the highest filled and the lowest empty state are means over any states that are degenerate with them. Those within 0.3 eV can differ, since a flatter band nearby can outweigh that state.", "The rest of the states lies in shells that aren't named, such as most elements' outer s, or in no orbital, as between the atoms. Most metals' empty p shells aren't projected on, so their neighbours' counts and shares take in part of that weight.", "The empty d shell of Ba is projected on for the shares, and not for the counts.", "The d shell of Ba is wide enough to take in part of the neighbours' states, so its weight in the filled states can be too high.", "These states are calculated without spin–orbit coupling, which would split Ba 5p and Pt 5d."], "caution": "The crystal's structure or ground state is in some doubt; see the notes after the results.", "values": {"filled_shells": {"Ba 5p": {"electrons_per_atom": 6.0, "centre_eV": -13.26, "lower_mark_eV": -13.7, "upper_mark_eV": -11.5}, "Pt 5d": {"electrons_per_atom": 8.9, "centre_eV": -3.54, "lower_mark_eV": -5.6, "upper_mark_eV": -2.1}, "As 4s": {"electrons_per_atom": 1.7, "centre_eV": -11.23, "lower_mark_eV": -13.3, "upper_mark_eV": -5.7}, "As 4p": {"electrons_per_atom": 3.5, "centre_eV": -3.69, "lower_mark_eV": -7.2, "upper_mark_eV": -0.9}}, "shares_within_0.3_eV_of_the_valence_band_top_percent": {"As 4p": 77, "Pt 5d": 13, "As 4s": 2, "Ba 5d": 1, "the rest": 7}, "shares_within_0.3_eV_of_the_conduction_band_bottom_percent": {"As 4p": 32, "Pt 5d": 28, "As 4s": 17, "Ba 5d": 3, "the rest": 20}, "shares_of_the_highest_filled_state_percent": {"As 4p": 77, "Pt 5d": 11, "As 4s": 2, "the rest": 9}, "shares_of_the_lowest_empty_state_percent": {"As 4p": 31, "Pt 5d": 29, "As 4s": 17, "Ba 5d": 2, "the rest": 21}}, "structure": {"cell": {"a": 8.756, "b": 8.383, "c": 12.067, "beta": 90.7}, "sites": [["Ba", "4e", 0, 0.1029, 0.25], ["Pt", "4a", 0, 0, 0], ["Pt", "4b", 0, 0.5, 0], ["Pt", "8f", 0.2144, 0.2071, 0.7503], ["As", "8f", 0.1143, 0.4787, 0.6916], ["As", "8f", 0.1319, 0.2461, 0.9458], ["As", "8f", 0.2496, 0.3722, 0.4447]], "relaxed_in": "r²SCAN", "starting_structure": "a calculated one from the Materials Project"}, "ground_state": {"method": "r²SCAN", "program": "our DFT code", "energy_above_hull_meV_per_atom": 0, "magnetic_order": "none"}, "notes_on_the_results": {"notes": ["The highest energy at which Ba 5p holds most of the states is −12.97 eV, with no empty range between that and the next filled states.", "The remaining notes are on the crystal's structure and ground state.", "In r²SCAN, a gap as narrow as this crystal's is often half the real one, or less."]}, "run_times": {"this_property": ["Our DFT code, r²SCAN single point with density of states, 2 runs (22 atoms, 75 k-points, 405-point k-mesh for the density of states): 50 to 65 s each on 16 vCPUs (AMD EPYC).", "Of these, the runs added for the analysis of the shells (methods run: r²SCAN) used 17 vCPU-minutes.", "Of these, the runs added for the analysis of the band edges (methods run: r²SCAN) used 13 vCPU-minutes.", "A calculation may also rest on runs that weren't added for it."]}}